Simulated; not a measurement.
{"formula": "NaCa2Al2(PO4)2(OH)F4·2H2O", "space_group": "P2_1/m", "property": "elastic stiffness", "method": {"name": "r²SCAN, from the stresses under strains of about 1% with the atoms relaxed, at 0 K", "program": "dft", "known_error": "In our tests of r²SCAN on semiconductors and insulators without moments, the bulk modulus was typically 6% from the measured one (167 crystals), and the shear modulus 4%, mostly too high (57)."}, "notes": ["The constants are the independent ones, in Voigt's notation, with x along a and y in the plane of a and b.", "The first three moduli are a polycrystal's, as Hill's means of Reuss's and Voigt's bounds, and they give the sound speeds and the Debye temperature. The hydrostatic bulk modulus is a single crystal's, in the limit of zero pressure. The minimum conductivity is Cahill's estimate of what vibrations alone would carry in the same solid fully disordered, at high temperature, and isn't the crystal's.", "An elastically stable crystal can still have unstable vibrations.", "The remaining notes are on the crystal's structure and ground state.", "The gap in r²SCAN is typically 20 to 30% too narrow, by our tests."], "structure": {"cell": {"a": 5.434, "b": 10.684, "c": 9.465, "beta": 105.44}, "sites": [["Na", "2e", 0.2077, 0.25, 0.1886], ["Ca", "4f", 0.2415, 0.5828, 0.645], ["Al", "4f", 0.2257, 0.5938, 0.2418], ["H", "2e", 0.9642, 0.25, 0.6416], ["H", "4f", 0.1729, 0.5184, 0.9387], ["H", "4f", 0.2268, 0.1214, 0.895], ["P", "2e", 0.3697, 0.25, 0.5448], ["P", "2e", 0.6417, 0.25, 0.0097], ["O", "2e", 0.0816, 0.25, 0.4724], ["O", "2e", 0.3517, 0.25, 0.9741], ["O", "2e", 0.5219, 0.25, 0.4291], ["O", "2e", 0.7646, 0.25, 0.1763], ["O", "2e", 0.8977, 0.25, 0.728], ["O", "4f", 0.1326, 0.0421, 0.8558], ["O", "4f", 0.2612, 0.6337, 0.0565], ["O", "4f", 0.4414, 0.1317, 0.6443], ["F", "4f", 0.1401, 0.5317, 0.4035], ["F", "4f", 0.3396, 0.0587, 0.214]], "relaxed_in": "r²SCAN", "starting_structure": "a measured one from the Crystallography Open Database"}, "values": {"bulk_modulus_GPa": 82.8, "shear_modulus_GPa": 47.8, "young_modulus_GPa": 120, "poisson_ratio": 0.26, "elastically_stable": true, "elastic_constants_GPa": {"C11": 126, "C12": 44.3, "C13": 50.5, "C22": 164, "C23": 53.4, "C33": 167, "C44": 51.7, "C55": 44.6, "C66": 41.8, "C15": -0.8, "C25": 3.6, "C35": -3.9, "C46": 0.0}, "density_g_per_cm3": 2.99, "hydrostatic_bulk_modulus_GPa": 82.0, "bulk_modulus_bounds_GPa": [82.0, 83.7], "shear_modulus_bounds_GPa": [47.4, 48.2], "universal_anisotropy_index": 0.11, "bulk_over_shear_modulus": 1.73, "young_moduli_along_x_y_z_GPa": [105, 139, 138], "linear_compressibilities_along_x_y_z_per_TPa": [5.42, 3.59, 3.2], "longitudinal_sound_speed_km_per_s": 7.01, "transverse_sound_speed_km_per_s": 4.0, "mean_sound_speed_km_per_s": 4.45, "debye_temperature_K": 618, "minimum_lattice_thermal_conductivity_W_per_m_K": 1.8}, "measured": ["Measured: density 2.962 g/cm³ (morinite)."], "ground_state": {"method": "r²SCAN", "program": "dft", "energy_above_hull_meV_per_atom": 0, "magnetic_order": "none"}, "run_times": {"this_property": ["r²SCAN relaxation in a fixed cell for the elastic constants, 9 runs (54 atoms, 45 k-points): from 27 s (3 steps) to 64 s (7 steps) on 16 vCPUs (AMD EPYC), summing to 6.6 min."]}}